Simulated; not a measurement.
{"series": "dissociative adsorption, as the crystal changes (reaction: SiH₃CH₃(g) → SiH₂CH₃* + H*; face: (001)-2×1; cover of the other sites: none; site: the two atoms of one dimer; strain: strained by −3.0% in its plane)", "what_changes": "the crystal", "about": "These values are gathered from the members' own records, and the series may have further members that aren't given here. A pair of members is compared in the methods that have both. The methods disagree on it if two put it in opposite orders, each by more than any stated margin, and it's otherwise too close to tell if one is within that margin. Signs are counted likewise. A percentage is null where the mean size is within the margin. Agreement between methods doesn't show that they're right.", "quantities": [{"quantity": "the barrier from the lowest earlier minimum on the surface to the saddle, in eV", "methods_and_checks": ["Plane-wave PAW DFT on slabs in the DFT code, with no zero-point terms. A learned potential proposed the structures, r²SCAN+rVV10 converged them, and any other method is a single point on those. This sort of step missed our check against measurements. Against 3 measured activation energies of hydrides' and HCl's sticking on Si(001) and Ge(001), with zero-point terms added and the lowest of our mechanisms for each, r²SCAN+rVV10 was off by 0.33 eV on average (98% of their mean size), and too low in each. On the same structures the error was 0.26 eV (77%) in HSE06-D3(BJ), 0.21 eV (62%) in rev-vdW-DF2, 0.19 eV (57%) in RPBE. An apparent activation energy of sticking is only a rough measure of the saddle's energy from the gas. RPBE has no dispersion term, so can put a state that dispersion binds, as it does a large adsorbed molecule, far too high. The methods' agreement is therefore also counted without it."], "members": [{"member": "Ge, at the two atoms of one dimer (bare Ge and bare Ge)", "r²SCAN+rVV10": 0.66, "HSE06-D3(BJ)": 0.76, "rev-vdW-DF2": 0.78, "RPBE": 0.67}, {"member": "Si, at the two atoms of one dimer (bare Si and bare Si)", "r²SCAN+rVV10": 0.32, "HSE06-D3(BJ)": 0.37, "rev-vdW-DF2": 0.39, "RPBE": 0.38}], "agreement": {"margin": 0.03, "all methods but RPBE": {"on_each_member's_sign": {"agree": 2, "disagree": 0}, "on_each_pair's_order": {"agree": 1, "disagree": 0}}, "all methods": {"on_each_member's_sign": {"agree": 2, "disagree": 0}, "on_each_pair's_order": {"agree": 1, "disagree": 0}}, "HSE06-D3(BJ) against r²SCAN+rVV10": {"on_each_member's_sign": {"agree": 2, "disagree": 0}, "on_each_pair's_order": {"agree": 1, "disagree": 0}, "mean_difference": 0.075, "mean_absolute_difference_as_percent_of_the_mean_size": 15.3, "mean_absolute_difference_in_changes_between_members_as_percent_of_their_mean_size": 14.7}, "rev-vdW-DF2 against r²SCAN+rVV10": {"on_each_member's_sign": {"agree": 2, "disagree": 0}, "on_each_pair's_order": {"agree": 1, "disagree": 0}, "mean_difference": 0.095, "mean_absolute_difference_as_percent_of_the_mean_size": 19.4, "mean_absolute_difference_in_changes_between_members_as_percent_of_their_mean_size": 14.7}, "RPBE against r²SCAN+rVV10": {"on_each_member's_sign": {"agree": 2, "disagree": 0}, "on_each_pair's_order": {"agree": 1, "disagree": 0}, "mean_difference": 0.035, "mean_absolute_difference_as_percent_of_the_mean_size": 7.1, "mean_absolute_difference_in_changes_between_members_as_percent_of_their_mean_size": 14.7}}}, {"quantity": "the largest rise on the whole way from the reactants to the products, any desorption included, in eV", "methods_and_checks": ["Plane-wave PAW DFT on slabs in the DFT code, with no zero-point terms. A learned potential proposed the structures, r²SCAN+rVV10 converged them, and any other method is a single point on those. This sort of step missed our check against measurements. Against 3 measured activation energies of hydrides' and HCl's sticking on Si(001) and Ge(001), with zero-point terms added and the lowest of our mechanisms for each, r²SCAN+rVV10 was off by 0.33 eV on average (98% of their mean size), and too low in each. On the same structures the error was 0.26 eV (77%) in HSE06-D3(BJ), 0.21 eV (62%) in rev-vdW-DF2, 0.19 eV (57%) in RPBE. An apparent activation energy of sticking is only a rough measure of the saddle's energy from the gas. RPBE has no dispersion term, so can put a state that dispersion binds, as it does a large adsorbed molecule, far too high. The methods' agreement is therefore also counted without it."], "members": [{"member": "Ge, at the two atoms of one dimer (bare Ge and bare Ge)", "r²SCAN+rVV10": 0.66, "HSE06-D3(BJ)": 0.76, "rev-vdW-DF2": 0.78, "RPBE": 0.87}, {"member": "Si, at the two atoms of one dimer (bare Si and bare Si)", "r²SCAN+rVV10": 0.32, "HSE06-D3(BJ)": 0.37, "rev-vdW-DF2": 0.39, "RPBE": 0.38}], "agreement": {"margin": 0.03, "all methods but RPBE": {"on_each_member's_sign": {"agree": 2, "disagree": 0}, "on_each_pair's_order": {"agree": 1, "disagree": 0}}, "all methods": {"on_each_member's_sign": {"agree": 2, "disagree": 0}, "on_each_pair's_order": {"agree": 1, "disagree": 0}}, "HSE06-D3(BJ) against r²SCAN+rVV10": {"on_each_member's_sign": {"agree": 2, "disagree": 0}, "on_each_pair's_order": {"agree": 1, "disagree": 0}, "mean_difference": 0.075, "mean_absolute_difference_as_percent_of_the_mean_size": 15.3, "mean_absolute_difference_in_changes_between_members_as_percent_of_their_mean_size": 14.7}, "rev-vdW-DF2 against r²SCAN+rVV10": {"on_each_member's_sign": {"agree": 2, "disagree": 0}, "on_each_pair's_order": {"agree": 1, "disagree": 0}, "mean_difference": 0.095, "mean_absolute_difference_as_percent_of_the_mean_size": 19.4, "mean_absolute_difference_in_changes_between_members_as_percent_of_their_mean_size": 14.7}, "RPBE against r²SCAN+rVV10": {"on_each_member's_sign": {"agree": 2, "disagree": 0}, "on_each_pair's_order": {"agree": 1, "disagree": 0}, "mean_difference": 0.135, "mean_absolute_difference_as_percent_of_the_mean_size": 27.6, "mean_absolute_difference_in_changes_between_members_as_percent_of_their_mean_size": 44.1}}}, {"quantity": "the saddle's energy from the gas, in eV", "methods_and_checks": ["Plane-wave PAW DFT on slabs in the DFT code, with no zero-point terms. A learned potential proposed the structures, r²SCAN+rVV10 converged them, and any other method is a single point on those. This sort of step missed our check against measurements. Against 3 measured activation energies of hydrides' and HCl's sticking on Si(001) and Ge(001), with zero-point terms added and the lowest of our mechanisms for each, r²SCAN+rVV10 was off by 0.33 eV on average (98% of their mean size), and too low in each. On the same structures the error was 0.26 eV (77%) in HSE06-D3(BJ), 0.21 eV (62%) in rev-vdW-DF2, 0.19 eV (57%) in RPBE. An apparent activation energy of sticking is only a rough measure of the saddle's energy from the gas. RPBE has no dispersion term, so can put a state that dispersion binds, as it does a large adsorbed molecule, far too high. The methods' agreement is therefore also counted without it."], "members": [{"member": "Ge, at the two atoms of one dimer (bare Ge and bare Ge)", "r²SCAN+rVV10": 0.16, "HSE06-D3(BJ)": 0.13, "rev-vdW-DF2": 0.38, "RPBE": 0.87}, {"member": "Si, at the two atoms of one dimer (bare Si and bare Si)", "r²SCAN+rVV10": -0.26, "HSE06-D3(BJ)": -0.34, "rev-vdW-DF2": -0.13, "RPBE": 0.35}], "agreement": {"margin": 0.03, "all methods but RPBE": {"on_each_member's_sign": {"agree": 2, "disagree": 0}, "on_each_pair's_order": {"agree": 1, "disagree": 0}}, "all methods": {"on_each_member's_sign": {"agree": 1, "disagree": 1}, "on_each_pair's_order": {"agree": 1, "disagree": 0}}, "HSE06-D3(BJ) against r²SCAN+rVV10": {"on_each_member's_sign": {"agree": 2, "disagree": 0}, "on_each_pair's_order": {"agree": 1, "disagree": 0}, "mean_difference": -0.055, "mean_absolute_difference_as_percent_of_the_mean_size": 26.2, "mean_absolute_difference_in_changes_between_members_as_percent_of_their_mean_size": 11.9}, "rev-vdW-DF2 against r²SCAN+rVV10": {"on_each_member's_sign": {"agree": 2, "disagree": 0}, "on_each_pair's_order": {"agree": 1, "disagree": 0}, "mean_difference": 0.175, "mean_absolute_difference_as_percent_of_the_mean_size": 83.3, "mean_absolute_difference_in_changes_between_members_as_percent_of_their_mean_size": 21.4}, "RPBE against r²SCAN+rVV10": {"on_each_member's_sign": {"agree": 1, "disagree": 1}, "on_each_pair's_order": {"agree": 1, "disagree": 0}, "mean_difference": 0.66, "mean_absolute_difference_as_percent_of_the_mean_size": 314.3, "mean_absolute_difference_in_changes_between_members_as_percent_of_their_mean_size": 23.8}}}, {"quantity": "the adsorption energy, in eV", "methods_and_checks": ["Plane-wave PAW DFT on slabs in the DFT code, with no zero-point terms. A learned potential proposed the structures, r²SCAN+rVV10 converged them, and any other method is a single point on those. This sort of step missed our check against measurements. Against 3 measured activation energies of hydrides' and HCl's sticking on Si(001) and Ge(001), with zero-point terms added and the lowest of our mechanisms for each, r²SCAN+rVV10 was off by 0.33 eV on average (98% of their mean size), and too low in each. On the same structures the error was 0.26 eV (77%) in HSE06-D3(BJ), 0.21 eV (62%) in rev-vdW-DF2, 0.19 eV (57%) in RPBE. An apparent activation energy of sticking is only a rough measure of the saddle's energy from the gas. RPBE has no dispersion term, so can put a state that dispersion binds, as it does a large adsorbed molecule, far too high. The methods' agreement is therefore also counted without it."], "members": [{"member": "Ge, at the two atoms of one dimer (bare Ge and bare Ge)", "r²SCAN+rVV10": -0.51, "HSE06-D3(BJ)": -0.62, "rev-vdW-DF2": -0.39, "RPBE": 0.2}, {"member": "Si, at the two atoms of one dimer (bare Si and bare Si)", "r²SCAN+rVV10": -0.58, "HSE06-D3(BJ)": -0.71, "rev-vdW-DF2": -0.52, "RPBE": -0.03}], "agreement": {"margin": 0.03, "all methods but RPBE": {"on_each_member's_sign": {"agree": 2, "disagree": 0}, "on_each_pair's_order": {"agree": 1, "disagree": 0}}, "all methods": {"on_each_member's_sign": {"agree": 0, "disagree": 1, "too_close_to_tell": 1}, "on_each_pair's_order": {"agree": 1, "disagree": 0}}, "HSE06-D3(BJ) against r²SCAN+rVV10": {"on_each_member's_sign": {"agree": 2, "disagree": 0}, "on_each_pair's_order": {"agree": 1, "disagree": 0}, "mean_difference": -0.12, "mean_absolute_difference_as_percent_of_the_mean_size": 22.0, "mean_absolute_difference_in_changes_between_members_as_percent_of_their_mean_size": 28.6}, "rev-vdW-DF2 against r²SCAN+rVV10": {"on_each_member's_sign": {"agree": 2, "disagree": 0}, "on_each_pair's_order": {"agree": 1, "disagree": 0}, "mean_difference": 0.09, "mean_absolute_difference_as_percent_of_the_mean_size": 16.5, "mean_absolute_difference_in_changes_between_members_as_percent_of_their_mean_size": 85.7}, "RPBE against r²SCAN+rVV10": {"on_each_member's_sign": {"agree": 0, "disagree": 1, "too_close_to_tell": 1}, "on_each_pair's_order": {"agree": 1, "disagree": 0}, "mean_difference": 0.63, "mean_absolute_difference_as_percent_of_the_mean_size": 115.6, "mean_absolute_difference_in_changes_between_members_as_percent_of_their_mean_size": 228.6}}}, {"quantity": "the reaction energy, in eV", "methods_and_checks": ["Plane-wave PAW DFT on slabs in the DFT code, with no zero-point terms. A learned potential proposed the structures, r²SCAN+rVV10 converged them, and any other method is a single point on those. This sort of step missed our check against measurements. Against 3 measured activation energies of hydrides' and HCl's sticking on Si(001) and Ge(001), with zero-point terms added and the lowest of our mechanisms for each, r²SCAN+rVV10 was off by 0.33 eV on average (98% of their mean size), and too low in each. On the same structures the error was 0.26 eV (77%) in HSE06-D3(BJ), 0.21 eV (62%) in rev-vdW-DF2, 0.19 eV (57%) in RPBE. An apparent activation energy of sticking is only a rough measure of the saddle's energy from the gas. RPBE has no dispersion term, so can put a state that dispersion binds, as it does a large adsorbed molecule, far too high. The methods' agreement is therefore also counted without it."], "members": [{"member": "Ge, at the two atoms of one dimer (bare Ge and bare Ge)", "r²SCAN+rVV10": -1.6, "HSE06-D3(BJ)": -1.69, "rev-vdW-DF2": -1.21, "RPBE": -0.73}, {"member": "Si, at the two atoms of one dimer (bare Si and bare Si)", "r²SCAN+rVV10": -2.29, "HSE06-D3(BJ)": -2.39, "rev-vdW-DF2": -2.07, "RPBE": -1.56}], "agreement": {"margin": 0.03, "all methods but RPBE": {"on_each_member's_sign": {"agree": 2, "disagree": 0}, "on_each_pair's_order": {"agree": 1, "disagree": 0}}, "all methods": {"on_each_member's_sign": {"agree": 2, "disagree": 0}, "on_each_pair's_order": {"agree": 1, "disagree": 0}}, "HSE06-D3(BJ) against r²SCAN+rVV10": {"on_each_member's_sign": {"agree": 2, "disagree": 0}, "on_each_pair's_order": {"agree": 1, "disagree": 0}, "mean_difference": -0.095, "mean_absolute_difference_as_percent_of_the_mean_size": 4.9, "mean_absolute_difference_in_changes_between_members_as_percent_of_their_mean_size": 1.4}, "rev-vdW-DF2 against r²SCAN+rVV10": {"on_each_member's_sign": {"agree": 2, "disagree": 0}, "on_each_pair's_order": {"agree": 1, "disagree": 0}, "mean_difference": 0.305, "mean_absolute_difference_as_percent_of_the_mean_size": 15.7, "mean_absolute_difference_in_changes_between_members_as_percent_of_their_mean_size": 24.6}, "RPBE against r²SCAN+rVV10": {"on_each_member's_sign": {"agree": 2, "disagree": 0}, "on_each_pair's_order": {"agree": 1, "disagree": 0}, "mean_difference": 0.8, "mean_absolute_difference_as_percent_of_the_mean_size": 41.1, "mean_absolute_difference_in_changes_between_members_as_percent_of_their_mean_size": 20.3}}}]}